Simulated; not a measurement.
{"formula": "La2Y6Sc", "space_group": "P-6m2", "property": "magnetic ground state among collinear orders", "method": {"name": "r²SCAN", "program": "our DFT code", "known_error": "On metals with no moment on V to Ni or in an f shell in our tests, it told rightly whether a magnet has a net moment or is an antiferromagnet in 4 of 7, gave moments to 7 of 18 that have no magnetic order, and made weak magnets' moments several times too large. Its competing phases and elements may have used any of our builds. Put on one zero, their energies agreed within 0.13 meV per atom in nine of ten, but about one magnetic run in fifty ended in another state."}, "notes": ["The moments are spins alone, and a site's is that within a sphere whose radius is about 0.4 of its atom's shortest bond.", "A label such as Y1 counts that element's sites, in the structure's order.", "The polarisation is averaged over about 0.1 eV.", "r²SCAN can give a metal moments that are too large, or that the real one lacks, and can choose the wrong order."], "caution": "Some of these results are doubtful; see the notes after them.", "values": {"magnetic_order": "ferrimagnetic", "kind_of_order_is_decided_in_this_method": false, "net_moment_μB_per_formula_unit": 0.35, "magnetisation_T": 0.013, "site_moments_μB": {"La": 0.2, "Y1": -0.1, "Y2": 0.35, "Y3": -0.11, "Sc": -0.42}, "spin_polarisation_at_fermi_level_percent": 14, "list_of_orders": [{"order": "spins opposed in all of the Y3–Y3 pairs at 3.33 Å, none of the Y1–Y2 pairs at 3.60 Å and all of the Y1–Y1 pairs at 5.51 Å (0.1 μB on La and no moment on Sc)", "energy_meV_per_magnetic_atom": -6.5}, {"order": "spins opposed in all of the Y3–Y3 pairs at 3.33 Å, none of the Y1–Y2 pairs at 3.60 Å and all of the Y1–Y1 pairs at 5.51 Å (0.1 μB on La, 0.3 μB on Y and no moment on Sc)", "energy_meV_per_magnetic_atom": -6.5}, {"order": "spins opposed in none of the Sc–Y1 pairs at 3.46 Å, all of the Y1–Y2 pairs at 3.60 Å and all of the Sc–Y2 pairs at 5.69 Å (0.2 μB on only half of the La)", "energy_meV_per_magnetic_atom": -5.6}, {"order": "the ground state's order (spins opposed in all of the Sc–Y2 pairs at 5.69 Å)", "energy_meV_per_magnetic_atom": -4.6}, {"order": "parallel spins (0.1 μB on La and 0.3 μB on Y)", "energy_meV_per_magnetic_atom": 0}, {"order": "Sc opposed to Y (spins opposed in none of the Y3–Y3 pairs at 3.33 Å, all of the Sc–Y1 pairs at 3.46 Å, none of the Y1–Y2 pairs at 3.60 Å, none of the Y1–Y1 pairs at 5.51 Å and all of the Sc–Y2 pairs at 5.69 Å) (0.1 μB on La)", "energy_meV_per_magnetic_atom": 0.3}]}, "structure": {"cell": {"a": 3.626, "c": 26.763}, "sites": [["La", "2g", 0, 0, 0.3264], ["Y", "2g", 0, 0, 0.1011], ["Y", "2h", "1/3", "2/3", 0.2087], ["Y", "2h", "1/3", "2/3", 0.4366], ["Sc", "1c", "1/3", "2/3", 0]], "relaxed_in": "r²SCAN", "starting_structure": "a calculated one from the Alexandria database"}, "ground_state": {"method": "r²SCAN", "program": "our DFT code", "energy_above_hull_meV_per_atom": 86}, "repeats": [{"of": "relaxation and ground state", "report": ["VASP relaxed La₂Y₆Sc again in r²SCAN, from our DFT code's structure but with its own starting spins, with VASP's own PAW files and energies of the elements. Our DFT code's values are in brackets.", "It has space group P-6m2, with a = 3.616 Å (3.626 Å), c = 26.951 Å (26.763 Å), and no atom shifted by more than 0.064 Å within the cell.", "Formation energy: 0.090 eV per atom (0.086).", "Volume: 33.90 Å³ per atom (33.86).", "Gap: 0.00 eV (0.00).", "Net moment: 4.78 μB per formula unit (0.35).", "Largest site moment: 0.50 μB (0.42).", "Magnetism: undecided, since no order with opposed spins converged. The results here are for parallel spins, which make it ferromagnetic, with a net moment of 4.78 μB per formula unit (μ₀M = 0.183 T). The moments within atomic spheres, whose radii are about 0.4 of each atom's shortest bond and so grow with it, are La 0.14, Y1 0.36, Y2 0.30, Y3 0.32, Sc 0.50 μB.", "No other order converged."], "run_times": {"this_calculation": ["VASP, r²SCAN single point, 8 runs (9 atoms, light settings): from 29 min to 5.1 h (both of those: 200 k-points, spin-polarised) on 4 vCPUs (AMD EPYC), summing to 14 h.", "VASP, r²SCAN single point, 3 runs (9 atoms, spin-polarised): from 67 min (200 k-points, light settings) to 1.9 h (242 k-points) on 16 vCPUs (AMD EPYC), summing to 4.3 h.", "The learned potential PET-OMat, finite-difference Hessian to precondition DFT's relaxation (9 atoms): 12 s on 4 vCPUs (AMD EPYC).", "VASP, r²SCAN relaxation (9 atoms, 128 k-points, spin-polarised, 4 steps): 91 min on 16 vCPUs (AMD EPYC).", "VASP, r²SCAN single point, unfinished (9 atoms, 200 k-points, spin-polarised, light settings): 6.0 h on 4 vCPUs (AMD EPYC).", "VASP, r²SCAN single point, unfinished, 2 runs (18 atoms, 100 k-points, spin-polarised, light settings): 6.0 h each on 16 vCPUs.", "VASP, r²SCAN single point, with its SCF unconverged, 4 runs (9 atoms, 200 k-points, spin-polarised, light settings): 94 min to 2.0 h each on 16 vCPUs (AMD EPYC), summing to 7.0 h.", "VASP, check of an input that wasn't run, unfinished, 2 runs: 2 s each on 16 vCPUs (AMD EPYC).", "VASP, r²SCAN single point with band energies (9 atoms, 242 k-points, bands at 60 k-points, spin-polarised): 1.7 h on 16 vCPUs (AMD EPYC).", "Together these used 504 vCPU-hours."]}}], "notes_on_the_results": {"notes": ["By their coarse meshes of k-points, the list's energies can be several meV off.", "The magnetic order is undecided, since the lowest states are too close to rank with confidence. One of them has a net moment of 0.8 μB per formula unit, and the values are for another. Spins are parallel out to 3.63 Å, and opposed in all of the Sc–Y2 pairs at 5.59 Å and in none of the Sc–Sc pairs at 6.28 Å.", "This is the lowest state found from 52 collinear starts. The list's distances and energies, per magnetic atom, are from rougher runs with fewer k-points, on the structure relaxed from parallel spins. With the two compared states relaxed and with the full k-points, this state lies 10.3 meV per magnetic atom below parallel spins. The order that is lowest in the list ends 0.2 meV per magnetic atom above this one. The list leaves out further states, from −3.8 up. The atoms that count as magnetic here are 1/3 of the Y and all of the Sc."]}}